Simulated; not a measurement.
{"material": "amorphous Hf₇₁Ti₁₄Al₉Zr₆ oxide", "nominal_atomic_percent": {"Al": 3.05, "Hf": 24.03, "O": 66.16, "Ti": 4.74, "Zr": 2.03}, "how_its_cells_were_made": "The learned potential PET-MAD-S 1.6 cooled 6 melts of about 100 atoms (starting temperature 4000 to 4400 K) at 88 to 98 K/ps, with its pressure corrected to DFT's, to 45% of their starting temperature, and then to 300 K in a few ps. VASP, in r²SCAN+rVV10 without spin, then relaxed each glass's atoms and volume at 0 K. Springs kept the hot anions from pairing. So fast a quench leaves more disorder than a real glass has, and the composition may really crystallise or unmix.", "cell": "Number 6 of 6. One cell's values scatter about the glass's.", "atoms_in_the_cell": {"Al": 2, "Hf": 24, "O": 65, "Ti": 5, "Zr": 2}, "structure": {"method": "A learned potential's quench, last relaxed in r²SCAN+rVV10 by our DFT code.", "cubic_cell_side_angstrom": 10.732, "positions_angstrom": {"Al": [[4.71, 8.94, 7.07], [0.17, 0.36, 1.51]], "Hf": [[2.04, 6.74, 7.94], [10.54, 1.63, 5.86], [8.43, 0.78, 2.98], [7.97, 10.4, 6.32], [9.84, 0.56, 9.17], [3.14, 3.86, 10.69], [7.89, 7.13, 5.9], [2.66, 8.66, 1.96], [10.01, 8.19, 3.52], [7.05, 8.17, 1.78], [0.79, 3.7, 3.03], [5.21, 6.05, 3.48], [7.12, 8.22, 8.85], [6.57, 5.32, 10.48], [9.06, 3.26, 0.11], [0.62, 5.83, 0.8], [5.71, 2.56, 1.88], [10.05, 4.78, 5.8], [2.32, 9.49, 5.35], [6.57, 0.79, 9.13], [3.08, 3.49, 5.65], [4.98, 5.6, 6.98], [2.06, 6.45, 4.32], [2.91, 1.05, 7.97]], "O": [[8.2, 1.65, 9.8], [3.31, 0.07, 9.77], [4.0, 7.32, 7.51], [6.6, 8.64, 6.77], [1.31, 8.24, 8.93], [6.21, 0.25, 5.31], [10.15, 4.19, 1.57], [1.92, 10.49, 1.3], [1.15, 0.29, 5.37], [1.92, 5.38, 9.77], [7.18, 2.23, 3.09], [3.26, 8.57, 10.69], [0.27, 5.61, 7.5], [1.09, 7.72, 1.06], [8.09, 6.79, 10.07], [8.74, 8.88, 5.05], [4.69, 9.34, 1.79], [8.38, 5.29, 6.8], [3.07, 10.21, 3.55], [2.04, 4.55, 1.5], [7.94, 4.34, 9.26], [3.18, 9.92, 7.18], [8.9, 7.59, 2.07], [6.15, 6.36, 1.5], [1.34, 4.67, 5.06], [2.59, 2.78, 3.81], [5.11, 4.22, 2.74], [10.19, 5.03, 9.91], [3.48, 6.99, 2.91], [4.84, 4.51, 10.1], [8.91, 0.85, 4.92], [9.51, 6.5, 4.79], [1.67, 2.52, 6.87], [4.33, 8.9, 5.28], [4.94, 1.62, 8.18], [5.42, 9.62, 8.69], [4.74, 1.18, 3.1], [10.58, 2.43, 9.68], [6.19, 7.93, 3.58], [6.45, 8.81, 10.7], [9.74, 0.35, 7.17], [6.18, 6.3, 8.47], [1.75, 7.53, 6.04], [0.99, 1.79, 2.3], [7.14, 3.68, 0.8], [7.13, 10.09, 2.61], [6.19, 6.11, 5.41], [8.05, 10.06, 8.66], [10.13, 3.18, 4.46], [7.21, 1.4, 7.23], [2.47, 2.72, 9.26], [0.62, 5.94, 2.98], [1.35, 8.37, 3.74], [9.4, 1.48, 1.35], [3.78, 1.52, 5.98], [3.79, 5.46, 4.95], [10.6, 10.2, 10.66], [3.6, 2.31, 1.2], [1.13, 0.25, 8.64], [5.67, 0.78, 0.2], [3.05, 4.86, 7.36], [8.73, 7.53, 7.74], [10.06, 3.21, 7.13], [10.1, 10.11, 2.78], [5.19, 3.63, 6.21]], "Ti": [[8.95, 5.76, 8.64], [2.88, 1.28, 2.59], [4.7, 9.79, 10.65], [5.58, 1.83, 6.39], [1.69, 9.7, 9.98]], "Zr": [[0.86, 3.74, 8.48], [5.24, 9.97, 3.76]]}}, "density": {"method": "The volume that VASP's r²SCAN+rVV10 gave after the learned potential's quench.", "known_error": "It was 4% from the measured density (root mean square) in 45 oxide glasses and dense films.", "g_per_cm3": 7.79}, "thermal_conductivity": {"method": "Calculated by the harmonic theory of Allen and Feldman, in r²SCAN+rVV10 without spin, by our plane-wave PAW DFT code. That relaxed the cell's atoms again at its volume, to 0.003 eV/Å, and found its force constants by perturbation theory, at 500 eV and Γ. They were interpolated to 4×4×4 wavevectors, with the long-ranged forces of the Born charges. A mode's diffusivity sums its couplings to the others by the heat flux, and we gave that sum's delta function a Gaussian's standard deviation of 1.2 meV, which is four spacings of the lower half of the modes. The modes have Bose–Einstein statistics, and the structure is frozen at every temperature. Anharmonicity, the long free paths of sound waves, any electrons' heat and a film's interfaces are left out.", "known_error": "It usually reads low, and it failed its check on films. For about 55 bulk oxide glasses at room temperature, it gave a median 0.8 of the measured value, and 0.65 to 1.1 for eight in ten. About a quarter of those were measured as diffusivities, which we multiplied by our own heat capacities. For 19 oxide and nitride films the median was 0.8 too, but that range was 0.5 to 1.6, and it predicted the changes between one laboratory's films no better than assuming none. In–Zn and In–Ga–Zn oxides read 0.45 to 0.75, and no oxide of Hf or Zr could be checked. Other temperatures are nearly unchecked, and the cold values can be much lower still, as Si₃N₄'s was at 100 K.", "at_300_k_w_per_m_k": 0.782, "along_x_y_and_z_at_300_k_w_per_m_k": [0.769, 0.772, 0.804], "by_temperature_w_per_m_k": {"100 K": 0.359, "150 K": 0.508, "200 K": 0.627, "250 K": 0.717, "300 K": 0.782, "400 K": 0.864, "500 K": 0.911, "600 K": 0.939}}, "dielectric_response": {"method": "Perturbation theory in r²SCAN+rVV10 by our DFT code, on a shifted 2×2×2 mesh, with the ions' part from the harmonic modes at Γ. One soft mode can dominate that part in a cell.", "known_error": "These weren't themselves checked against measurements. In 356 oxide cells both constants were a median 2% above those of a method in VASP, whose static constant erred by about 25% against measured oxides. That one was 1.6 to 1.8 times too high for five of nine films with much La or Zr, and only 0.4 to 0.6 of the four highest measured constants, those of Nb₂O₅, SrTa₂O₆, LaLuO₃ and a bismuth borate.", "electronic_dielectric_constant": 4.3, "static_dielectric_constant": 17.5, "mean_born_charges_e": {"Al": 3.13, "Hf": 4.97, "O": -2.44, "Ti": 4.61, "Zr": 5.05}}, "run_times": ["r²SCAN+rVV10 relaxation, perturbation theory with a field and Allen–Feldman sums in our DFT code (98 atoms): 769 s on 16 vCPUs (AMD EPYC)."]}